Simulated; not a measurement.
{"formula": "Ba7Sn3N2", "space_group": "Cmmm", "property": "plasma frequency and Fermi velocity", "method": {"name": "r²SCAN", "program": "The DFT code and BoltzTraP2 26.3.1", "known_error": "In our tests on 28 metals, its plasma frequencies missed the measured ones by 13% in the median and were mostly too high, most of all in the magnets Fe and FeSn, at 1.7 and 2.6 times the measured."}, "notes": ["BoltzTraP2 interpolated the bands from 651 irreducible k-points. The sums over the Fermi surface are at 300 K, without spin–orbit coupling. The plasma frequency is Drude's, unscreened. All electrons are taken to have one mean free path λ, which isn't calculated. Correlations that make electrons heavier are left out."], "caution": "Some of these results are doubtful; see the notes after them.", "structure": {"cell": {"a": 5.351, "b": 26.824, "c": 5.688}, "sites": [["Ba", "2a", 0, 0, 0], ["Ba", "4i", 0, 0.2015, 0], ["Ba", "4i", 0, 0.4049, 0], ["Ba", "4j", 0, 0.1039, 0.5], ["Sn", "2c", 0.5, 0, 0.5], ["Sn", "4j", 0, 0.2873, 0.5], ["N", "4i", 0, 0.1083, 0]], "relaxed_in": "r²SCAN", "starting_structure": "a calculated one from the Alexandria database"}, "values": {"plasma_frequency_eV": 0.98, "rms_fermi_velocity_1e5_m_per_s": 3.42, "resistivity_times_mean_free_path_1e-16_ohm_m2": 185, "lowest_plasma_frequency_eV": 0.55, "highest_plasma_frequency_eV": 1.2, "resistivity_times_mean_free_path_along_best_axis_1e-16_ohm_m2": 130, "resistivity_times_mean_free_path_along_worst_axis_1e-16_ohm_m2": 547}, "ground_state": {"method": "r²SCAN", "program": "dft", "energy_above_hull_meV_per_atom": 26, "magnetic_order": "none"}, "notes_on_the_results": {"notes": ["The plasma frequency is 1.20 eV along a, 1.06 along c and 0.55 along b, with a root mean square of 0.98. On their own k-mesh, these sums have 0.11 states per eV and atom at the Fermi level.", "The resistivity times λ is 130 × 10⁻¹⁶ Ω m² along a, 150 along c and 547 along b, with a harmonic mean of 185.", "In this method it has few carriers, whose number rests on a slight overlap of the bands, so these figures are only rough.", "The remaining notes are on the crystal's structure and ground state.", "The ground state's bands, in r²SCAN, touch or overlap only slightly, and that functional can close a real gap."]}, "run_times": {"this_property": ["r²SCAN single point with band energies, 7 runs (12 atoms, 189 k-points): from 14 s (bands at 50 k-points) to 37 s (bands at 651 k-points) on 16 vCPUs (AMD EPYC), summing to 3.0 min.", "BoltzTraP2, band interpolation and Boltzmann transport, 4 runs (12 atoms): from 2 s (6 bands, 108 irreducible k-points) to 4 s (7 bands, 651 irreducible k-points) on 4 vCPUs (AMD EPYC), summing to 12 s.", "Together these used 48 vCPU-minutes."]}}